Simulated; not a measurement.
{"layers_of": "CH", "formula": "CH", "series": "Only the coverage changes.", "face": "NiAl(100)", "about": "Part of a network of reactions for the thermal atomic layer deposition of NiAl on itself. The slab was cut from the crystal at rev-vdW-DF2's lattice (a = 2.881 Å), and is 8.6 Å thick, with its lowest 57% of atoms held and Al outermost. In rev-vdW-DF2 its surface energy is 26% above that of the lowest face that was tried, (110), at chemical potentials midway between those of the film's equilibria with its two neighbouring solids. In rev-vdW-DF2's tests of this slab with Cl, CO and an adatom, a finer k-mesh than the energies' moved an energy of adsorption by up to 0.02 eV (1.4%), a wider cell (where the site was the same) by 0.007 eV (0.4%), and more held layers by 0.03 eV (1.9%), where the percentages are of those energies' mean size.", "method": "Plane-wave PAW DFT in our DFT code. rev-vdW-DF2 made the structures and vibrations, from starts that learned potentials proposed, and r²SCAN+rVV10, optB88-vdW and RPBE are single points on those structures. optB88-vdW is close kin to rev-vdW-DF2, so their agreement shows little. RPBE has no dispersion, so it binds large fragments too weakly, to the slab and to each other. A star marks what is adsorbed. Energies are electronic, with no zero-point energy unless they say so. PET-MAD ran with D3 dispersion. The slab is Al48Ni36, with its lowest 48 atoms held, in a cell of 1.00 nm² by 25 Å, with a dipole correction. Its k-mesh is 2×2 shifted for structures and 3×3 shifted for energies, which are extrapolated from a Gaussian smearing of 0.2 eV. Each energy had a search for lower electronic states. rev-vdW-DF2's also tested for a magnet, and the other methods have spin only where it found one. Each layer is the lowest that was found with every copy whole and touching the slab, and with no atom of the slab over about 1.8 Å from its site. It has to repeat with the cell, so an order that doesn't fit is missed. Copies may not come within bonding distance, of about 1.25 single bonds, except by metal, Si or B atoms, or as bare P. Nothing here tests a layer against breaking up, or against a compound of the film.", "known_errors": ["Against 9 binding energies of H, O and small molecules on Ru, Rh and Ir, derived from measurements, the mean absolute error was 0.33 eV (29% of the mean size) in rev-vdW-DF2, 0.49 (43%) in r²SCAN+rVV10, 0.33 (29%) in optB88-vdW and 0.29 (25%) in RPBE. In rev-vdW-DF2, all of them were too strong. RPBE's error is mostly that of NH₃ and two alkanes, which it binds too weakly or not at all. In rev-vdW-DF2, 7 differences between them of over 0.2 eV (0.61 on average) were 25% off, and 100% had the right sign. So rev-vdW-DF2 missed our pass mark (0.2 eV and 25%, with differences under 50% off and 85% right in sign). Trends between faces are barely tested. No measured case had a halogen, a precursor or a large ligand, or was on Mo or a compound.", "Against the 7 densest layers seen in vacuum on Ru and Rh, the mean absolute error was 0.10 of a layer (17% of the mean size) in rev-vdW-DF2, 0.14 (23%) in r²SCAN+rVV10, 0.10 (17%) in optB88-vdW and 0.08 (14%) in RPBE. Ours end where one more molecule binds by under 30 kT, partly at assumed temperatures, and Cl's and Br's were 56% and 31% too dense in rev-vdW-DF2, though slow sticking may limit the measured ones. Against 2 measured falls of binding with coverage on Ru, the mean absolute error was 0.18 eV (41% of the mean size) in rev-vdW-DF2, 0.15 (34%) in r²SCAN+rVV10, 0.18 (40%) in optB88-vdW and 0.07 (16%) in RPBE. So rev-vdW-DF2 met our pass mark (20% in the layers, and 0.2 eV and 50% in the falls). No measured case was of a large ligand, or on Mo or a compound.", "For 42 random fragments and faces, a search twice as long from another seed differed by 0.010 eV a copy on average over 216 counts (4% of their mean change with coverage), and 0.24 at worst, where no atom of the slab had moved by over 0.8 Å. Where one had, it was 0.037 eV a copy on average over 69 counts (11% of their mean change with coverage), and 0.23 at worst.", "In 54 random cases with no spin in the narrower cells, VASP's r²SCAN+rVV10 gave the changes in a copy's mean energy with coverage within 0.011 eV of this program's on average (2.4% of their mean size), and 0.05 eV at worst."], "search": "At each count the learned potential PET-MAD began 64 to 96 relaxations, of ordered and random arrangements and of changes to the lowest. Another learned potential also ranked the lowest, with short anneals. DFT relaxed up to 4 of each count, and a lower one may exist.", "reaction": "CH4(g) → CH* + 1.5 H2(g)", "how_to_read": "A further copy's energy is the mean for those added since the row before. Structures have z from the clean slab's highest atom. Distances between copies leave out H. Only the last listed copy vibrates, with everything else still, and it needn't be a typical one.", "clean_face_in_rev-vdW-DF2": {"sides_Å": [[10.39, 0.0], [-3.99, 9.59]], "repeats_of_its_smallest_cell": 12, "work_function_eV": 4.22, "highest_atoms_Å": "Ni 2.40 8.79 -1.36; Ni 4.79 7.19 -1.37; Ni 7.19 5.59 -1.36; Ni -1.60 7.99 -1.37; Ni 0.80 6.39 -1.37; Ni 3.20 4.79 -1.37; Ni 5.59 3.20 -1.37; Ni 7.99 1.60 -1.36; Ni -0.80 4.00 -1.36; Ni 1.60 2.40 -1.36; Ni 3.99 0.80 -1.37; Ni 0.00 0.00 -1.37; Al 2.80 6.79 0.00; Al 5.19 5.19 0.00; Al 7.59 3.59 0.00; Al -1.20 5.99 0.00; Al 1.20 4.40 0.00; Al 3.60 2.80 0.00; Al 5.99 1.20 0.00; Al 4.39 9.19 0.00; Al -0.40 2.00 0.00; Al 2.00 0.40 0.00; Al 0.40 8.39 0.00; Al 6.79 7.59 0.00"}, "layers": [{"copies": 1, "per_nm²": 1.0, "each_further_copy_eV": {"rev-vdW-DF2": 0.64, "r²SCAN+rVV10": 0.72, "optB88-vdW": 0.56, "RPBE": 0.89, "range": "0.33 eV, 47% of their mean size (0.16 eV without RPBE)", "signs": "agree"}, "in_rev-vdW-DF2": {"copies_by_their_bonds": {"C to 4 Al": 1}, "bonds_to_the_slab_Å": {"C–Al": "2.15"}, "mean_bader_charge_e": -2.15, "work_function_eV": 4.09, "largest_move_of_a_slab_atom_Å": 0.4, "the_last_copy's_wavenumbers_cm-1": "343 344 430 772 776 2908", "structure_Å": "C 1.60 2.40 1.05; H 1.60 2.40 2.16"}}, {"copies": 4, "per_nm²": 4.0, "each_further_copy_eV": {"rev-vdW-DF2": 1.08, "r²SCAN+rVV10": 1.18, "optB88-vdW": 1.0, "RPBE": 1.33, "range": "0.33 eV, 29% of their mean size (0.18 eV without RPBE)", "signs": "agree"}, "mean_of_all_copies_eV": {"rev-vdW-DF2": 0.97, "r²SCAN+rVV10": 1.06, "optB88-vdW": 0.89, "RPBE": 1.22}, "in_rev-vdW-DF2": {"copies_by_their_bonds": {"C to 4 Al": 4}, "bonds_to_the_slab_Å": {"C–Al": "2.16 to 2.17"}, "to_the_nearest_other_copy_Å": "3.94", "mean_bader_charge_e": -2.15, "work_function_eV": 3.79, "largest_move_of_a_slab_atom_Å": 0.3, "the_last_copy's_wavenumbers_cm-1": "333 334 398 702 743 2878", "structure_Å": "C 2.48 8.74 1.06; H 2.47 8.74 2.17; C -0.72 3.94 1.06; H -0.73 3.95 2.17; C 3.12 4.85 1.06; H 3.12 4.84 2.17; C 10.31 0.05 1.06; H 10.32 0.05 2.17"}}, {"copies": 6, "per_nm²": 6.0, "each_further_copy_eV": {"rev-vdW-DF2": 1.41, "r²SCAN+rVV10": 1.43, "optB88-vdW": 1.4, "RPBE": 1.93, "range": "0.53 eV, 34% of their mean size (0.03 eV without RPBE)", "signs": "agree"}, "mean_of_all_copies_eV": {"rev-vdW-DF2": 1.11, "r²SCAN+rVV10": 1.19, "optB88-vdW": 1.06, "RPBE": 1.46}, "in_rev-vdW-DF2": {"copies_by_their_bonds": {"C to 4 Al and 1 Ni": 3, "C to 4 Al": 3}, "bonds_to_the_slab_Å": {"C–Al": "1.97 to 2.54", "C–Ni": "2.15 to 2.23"}, "to_the_nearest_other_copy_Å": "3.14 to 3.82", "mean_bader_charge_e": -2.09, "work_function_eV": 3.73, "largest_move_of_a_slab_atom_Å": 0.34, "the_last_copy_is_bonded": "C to 4 Al", "the_last_copy's_wavenumbers_cm-1": "294 363 410 671 704 2854", "structure_Å": "C 3.89 1.10 0.76; H 3.93 0.68 1.78; C -1.30 7.71 0.70; H -1.63 8.03 1.71; C -0.68 3.92 0.98; H -0.75 3.93 2.10; C 6.83 5.52 0.74; H 7.25 5.64 1.76; C 3.08 4.81 1.06; H 3.08 4.80 2.17; C -3.93 9.62 0.99; H -3.89 9.60 2.10"}}, {"copies": 8, "per_nm²": 8.0, "each_further_copy_eV": {"rev-vdW-DF2": 1.21, "r²SCAN+rVV10": 1.17, "optB88-vdW": 1.21, "RPBE": 1.74, "range": "0.57 eV, 43% of their mean size (0.04 eV without RPBE)", "signs": "agree"}, "mean_of_all_copies_eV": {"rev-vdW-DF2": 1.14, "r²SCAN+rVV10": 1.18, "optB88-vdW": 1.1, "RPBE": 1.53}, "in_rev-vdW-DF2": {"copies_by_their_bonds": {"C to 4 Al and 1 Ni": 5, "C to 3 Al and 1 Ni": 2, "C to 4 Al": 1}, "bonds_to_the_slab_Å": {"C–Al": "1.98 to 2.53", "C–Ni": "2.15 to 2.23"}, "to_the_nearest_other_copy_Å": "3.13 to 3.77", "mean_bader_charge_e": -2.08, "work_function_eV": 3.67, "largest_move_of_a_slab_atom_Å": 0.35, "the_last_copy_is_bonded": "C to 4 Al and 1 Ni", "the_last_copy's_wavenumbers_cm-1": "271 405 409 584 593 2885", "structure_Å": "C 3.89 1.10 0.72; H 4.03 0.66 1.73; C 6.89 5.54 0.74; H 7.32 5.63 1.76; C 3.20 4.80 1.04; H 3.21 4.81 2.15; C -1.28 7.78 0.67; H -1.66 8.03 1.68; C 2.47 8.49 0.74; H 2.38 8.92 1.76; C 7.67 1.81 0.67; H 8.05 1.55 1.68; C -0.48 4.01 0.72; H -0.94 3.98 1.73; C 10.30 -0.13 0.75; H 10.47 0.13 1.81"}}, {"copies": 9, "per_nm²": 9.0, "each_further_copy_eV": {"rev-vdW-DF2": 1.4, "r²SCAN+rVV10": 1.59, "optB88-vdW": 1.2, "RPBE": 2.08, "range": "0.88 eV, 56% of their mean size (0.39 eV without RPBE)", "signs": "agree"}, "mean_of_all_copies_eV": {"rev-vdW-DF2": 1.17, "r²SCAN+rVV10": 1.23, "optB88-vdW": 1.11, "RPBE": 1.59}, "in_rev-vdW-DF2": {"copies_by_their_bonds": {"C to 3 Al and 1 Ni": 6, "C to 4 Al and 1 Ni": 2, "C to 4 Al": 1}, "bonds_to_the_slab_Å": {"C–Al": "1.92 to 2.31", "C–Ni": "2.09 to 2.27"}, "to_the_nearest_other_copy_Å": "3.01 to 3.22", "mean_bader_charge_e": -2.07, "work_function_eV": 3.73, "largest_move_of_a_slab_atom_Å": 0.52, "the_last_copy_is_bonded": "C to 3 Al and 1 Ni", "the_last_copy's_wavenumbers_cm-1": "333 575 599 656 733 2917", "structure_Å": "C 8.11 1.20 0.79; H 8.16 1.68 1.79; C 3.01 4.52 0.62; H 3.28 4.91 1.62; C -2.01 7.95 0.79; H -1.59 8.17 1.79; C 4.76 7.14 0.99; H 4.75 7.12 2.10; C 4.37 0.90 0.73; H 3.89 0.66 1.70; C 1.02 6.88 0.72; H 0.92 6.40 1.72; C -0.85 4.38 0.73; H -0.88 3.85 1.70; C 1.34 2.01 0.66; H 1.58 2.38 1.68; C 5.96 3.58 0.73; H 5.55 3.32 1.72"}}, {"copies": 10, "per_nm²": 10.0, "each_further_copy_eV": {"rev-vdW-DF2": 3.43, "r²SCAN+rVV10": 3.4, "optB88-vdW": 3.58, "RPBE": 4.05, "range": "0.65 eV, 18% of their mean size (0.18 eV without RPBE)", "signs": "agree"}, "mean_of_all_copies_eV": {"rev-vdW-DF2": 1.39, "r²SCAN+rVV10": 1.44, "optB88-vdW": 1.36, "RPBE": 1.84}, "in_rev-vdW-DF2": {"copies_by_their_bonds": {"C to 4 Al and 1 Ni": 10}, "bonds_to_the_slab_Å": {"C–Al": "1.93 to 2.48", "C–Ni": "1.99 to 2.29"}, "to_the_nearest_other_copy_Å": "2.67 to 3.03", "mean_bader_charge_e": -2.03, "work_function_eV": 3.57, "largest_move_of_a_slab_atom_Å": 0.25, "the_last_copy's_wavenumbers_cm-1": "410 472 527 589 721 2913", "structure_Å": "C 7.03 5.24 0.64; H 7.20 5.71 1.63; C 7.71 1.63 0.73; H 8.14 1.72 1.75; C 3.35 4.59 0.76; H 3.18 4.99 1.77; C -1.65 7.75 0.61; H -1.68 8.22 1.62; C 0.16 0.35 0.64; H -0.01 -0.11 1.63; C 2.18 8.79 0.46; H 2.58 8.80 1.50; C 3.84 1.00 0.76; H 4.01 0.60 1.77; C 4.84 7.43 0.61; H 4.87 6.96 1.62; C -0.52 3.97 0.73; H -0.95 3.87 1.75; C 1.01 6.39 0.46; H 0.62 6.37 1.50"}}, {"copies": 12, "per_nm²": 12.1, "each_further_copy_eV": {"rev-vdW-DF2": 3.36, "r²SCAN+rVV10": 3.49, "optB88-vdW": 3.37, "RPBE": 4.01, "range": "0.65 eV, 18% of their mean size (0.13 eV without RPBE)", "signs": "agree"}, "mean_of_all_copies_eV": {"rev-vdW-DF2": 1.72, "r²SCAN+rVV10": 1.79, "optB88-vdW": 1.69, "RPBE": 2.2}, "in_rev-vdW-DF2": {"copies_by_their_bonds": {"C to 4 Al and 1 Ni": 12}, "bonds_to_the_slab_Å": {"C–Al": "1.96 to 2.21", "C–Ni": "2.07"}, "to_the_nearest_other_copy_Å": "2.88", "mean_bader_charge_e": -1.97, "work_function_eV": 3.42, "largest_move_of_a_slab_atom_Å": 0.16, "the_last_copy's_wavenumbers_cm-1": "377 551 571 616 706 2920", "structure_Å": "C -1.45 7.89 0.54; H -1.86 8.16 1.53; C 3.34 4.69 0.54; H 2.93 4.97 1.53; C -0.95 4.09 0.54; H -0.54 3.82 1.53; C 3.85 0.90 0.54; H 4.26 0.63 1.53; C 7.04 5.69 0.54; H 7.45 5.42 1.53; C 4.65 7.29 0.54; H 5.05 7.02 1.53; C 1.45 2.49 0.54; H 1.86 2.22 1.53; C 8.14 1.50 0.54; H 7.73 1.77 1.53; C 5.74 3.10 0.54; H 5.33 3.37 1.53; C 10.53 -0.10 0.54; H 10.13 0.17 1.53; C 0.94 6.29 0.54; H 0.54 6.57 1.53; C 2.25 8.89 0.54; H 2.66 8.62 1.53"}}], "denser_layers": "With 13 copies PET-MAD's relaxations left no such layer: two copies came within bonding distance (32 starts). DFT didn't try that count. So the last row is where the search ended, and a real layer may saturate before or after it.", "unevenness": "In rev-vdW-DF2 these counts lie above patches of a thinner and a denser layer: 6 (0.20 eV a cell). Either the copies gather into islands, or the cell or the search missed a lower arrangement.", "whether_the_methods_agree_on_further_copies": {"margin_eV": 0.05, "on_each_member's_sign": {"agree": 7, "disagree": 0}, "on_each_pair's_order": {"agree": 17, "disagree": 2, "too_close_to_tell": 2}}, "run_times": ["a search for a fragment's layers with the learned potential PET-MAD (112 atoms): 2,555 s on 16 vCPUs (Intel Xeon).", "anneals by molecular dynamics, and relaxations with a learned potential, and not DFT, 7 runs (86 to 108 atoms): 78 to 185 s each on one shared H100.", "relaxations with a learned potential, and not DFT, 7 runs (86 to 108 atoms): 1 to 2 s each on one shared H100.", "rev-vdW-DF2 relaxation of a slab in our DFT code, 24 runs (84 to 108 atoms): 53 to 227 s each on 16 vCPUs (AMD EPYC, Intel Xeon).", "rev-vdW-DF2 single point on a slab in our DFT code, with a search for lower electronic states, 9 runs (84 to 108 atoms): 25 to 801 s each on 16 vCPUs (AMD EPYC, Intel Xeon).", "r²SCAN+rVV10 single point on a slab in our DFT code, with a search for lower electronic states, 8 runs (84 to 108 atoms): 100 to 251 s each on 16 vCPUs (AMD EPYC, Intel Xeon).", "optB88-vdW single point on a slab in our DFT code, with a search for lower electronic states, 8 runs (84 to 108 atoms): 37 to 195 s each on 16 vCPUs (AMD EPYC, Intel Xeon).", "RPBE single point on a slab in our DFT code, with a search for lower electronic states, 8 runs (84 to 108 atoms): 36 to 102 s each on 16 vCPUs (AMD EPYC, Intel Xeon).", "rev-vdW-DF2 force constants of an adsorbate by finite differences in our DFT code, 7 runs (86 to 108 atoms): 127 to 666 s each on 16 vCPUs (AMD EPYC, Intel Xeon)."]}